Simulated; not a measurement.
{"formula": "Ti3SiN4", "space_group": "Pm-3m", "property": "orbital make-up of the electronic states", "method": {"name": "r²SCAN, with Löwdin's projections of the states", "program": "our DFT code", "known_error": "In our tests on 61 crystals, our DFT code and VASP agreed within 0.05 eV on a centre and 1 point on a share nine times in ten, but another choice of orbitals often changes a share by 10 to 60% of itself, and typically moves a centre by 0.1 eV, or by 0.3 for an early metal's d and 0.7 for a metal's p."}, "notes": ["Our DFT code projects the states on free atoms' orbitals, made orthogonal by Löwdin's method, and our own script averages over energy, so counts and shares are approximate.", "A shell's centre is the mean energy of the middle 80% of its filled states, over all its element's atoms, and its marks are the means around their 10% and 90% points. Its count includes its share of the bonds, so a formally empty shell has one too.", "What a shell has below the lowest energy that is counted, as in the 2s bands of N, O and F, is left out, so its count can be short.", "Energies are from the Fermi level, and states are counted down to −12 eV. A shell may have gaps between its marks, so its centre is a mean and needn't be a level. Weight in a distant band can pull a mark far out, and the centre too.", "Densities of states are of both spins, and are converged to about 5%, except beside narrow peaks and in dips. Those at the Fermi level are averaged over about 0.1 eV, so beside a steep edge they take in its tail.", "The rest of the states lies in shells that aren't named, such as most elements' outer s, or in no orbital, as between the atoms. Most metals' empty p shells aren't projected on, so their neighbours' counts and shares take in part of that weight."], "caution": "The crystal's structure or ground state is in some doubt; see the notes after the results.", "structure": {"cell": {"a": 4.228}, "sites": [["Ti", "3c", 0, 0.5, 0.5], ["Si", "1a", 0, 0, 0], ["N", "1b", 0.5, 0.5, 0.5], ["N", "3d", 0.5, 0, 0]], "relaxed_in": "r²SCAN", "starting_structure": "an ordered model of a disordered alloy, made by putting other elements into a structure from the Materials Project or the Crystallography Open Database and relaxing it with the learned potential PET-OMat"}, "values": {"filled_shells": {"Ti 3d": {"electrons_per_atom": 2.4, "centre_eV": -3.95, "lower_mark_eV": -7.3, "upper_mark_eV": -0.3}, "Si 3p": {"electrons_per_atom": 1.2, "centre_eV": -7.54, "lower_mark_eV": -9.7, "upper_mark_eV": -3.3}, "N 2p": {"electrons_per_atom": 4.2, "centre_eV": -5.77, "lower_mark_eV": -8.2, "upper_mark_eV": -4.0}}, "states_at_the_fermi_level_per_eV_per_atom": 0.44, "mean_states_per_eV_per_atom_in_ranges_from_the_fermi_level": {"−1.5 to 0 eV": 0.27, "−0.3 to 0 eV": 0.44, "0 to 0.3 eV": 0.48, "0 to 1.5 eV": 0.64}, "shares_at_the_fermi_level_percent": {"Ti 3d": 73, "N 2p": 11, "Si 3p": 3, "the rest": 14}, "states_at_the_fermi_level_per_eV_per_atom_of_its_element": {"Ti 3d": 0.86, "Si 3p": 0.09, "N 2p": 0.095}}, "ground_state": {"method": "r²SCAN", "program": "our DFT code", "energy_above_hull_meV_per_atom": 467, "magnetic_order": "antiferromagnetic", "kind_of_order_is_decided_in_this_method": false}, "notes_on_the_results": {"notes": ["Within 1.5 eV of the Fermi level the density of states, per eV and atom and averaged over about 0.1 eV, is highest (0.85) at +1.45 eV. Within 1.5 eV of the Fermi level it is lowest (0.14) at the lower end of that range.", "The remaining notes are on the crystal's structure and ground state.", "The magnetic order is undecided, since the lowest states are too close to rank with confidence. Only some starts reach its moments, and DFT often gives such a metal moments that the real one lacks, so this one's may not be real."]}, "run_times": {"this_property": ["Our DFT code, r²SCAN single point with density of states (16 atoms, 7×7×7 k-mesh, 14×14×14 k-mesh for the density of states, spin-polarised): 34 s on 16 vCPUs (AMD EPYC)."]}}